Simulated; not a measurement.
{"material": "amorphous Sr₀.₈Si₀.₂O₁.₂ on 4H-SiC", "family": "amorphous insulators on GaN and silicon carbide", "design": {"channel": "4H-SiC", "host": "Sr", "guest": "Si", "share": 0.2, "nitrogen": 0}, "what": "one periodic stack of amorphous Sr₀.₈Si₀.₂O₁.₂ and 4H-SiC(0001), with two interfaces", "formula": "Sr36C120H24O66Si129", "method": "Quenched from the melt with the learned potential PET-MAD, and partly relaxed in r²SCAN with the channel's inner planes held. The barriers use this stack's line-up, HSE06 edges for the channel, and dielectric-dependent PBE0 edges for the vibrating glass. The channel is two mirrored halves, whose backs are capped with hydrogen and face each other across a gap.", "check_against_measurements": {"summary": "Barriers for holes were compared with 18 photoemission values from three groups, mostly of simple oxides on GaN. A change of insulator within one group's values was 0.63 eV off, against 1.03 eV for predicting no change, but among the metal oxides alone it was hardly better than predicting no change. Barriers for electrons failed the same check (1.6 eV off, no better than no change), and oxynitrides, the interface's own dipole and the other properties are unchecked.", "properties": {"barrier for holes": {"bar": "missed, with an error in a change of 0.63 eV, where 0.5 was allowed and predicting no change gives 1.03", "least_change_taken_as_resolved": "0.65 eV"}}, "failed": {"barrier for electrons": "an error in a change of 1.63 eV, against a bar of 0.50 and 1.60 for predicting no change"}}, "known_limit": "Against 12 measured cases on GaN and SiC, ten of this method's conduction edges were within about 0.8 eV, as often high as low. MgO's was about 3 eV too low, and that of an oxide of Al and Ti 1.5 eV too high. So a change in the barrier for electrons between insulators was no better than predicting none.", "caveats": ["By our own rule, a cell is partly crystallised if its cations' strongest Bragg peak is over half a perfect crystal's. Glassy ones have 0.15 to 0.4 of it, and some lie between.", "The hybrid's gaps of these glasses can miss those of real films by about 2 eV either way. Silica's is 9.9 eV against a measured 8.9 (Afanas'ev and Stesmans, 2000), and MgO's barriers on GaN are 2.3 eV for holes and 0.1 for electrons, against a measured 1.2 and 2.8 (Supardan and colleagues, 2019)."], "quench_ps": 13.8, "partly_crystallised": false, "strongest_bragg_peak_of_the_cations": 0.316, "barriers_ev": {"electrons": -0.611, "holes": 2.562}, "r2scan_gap_at_one_k_point_ev": 1.815, "largest_force_left_ev_angstrom": 0.101, "structure_from_learned_potential": {"lattice_angstrom": [[9.228, 5.328, 0.0], [-9.228, 5.328, 0.0], [0.0, 0.0, 49.163]], "sites_fractional": [["Si", 0.0058, 0.5054, 0.558], ["Si", 0.164, 0.8317, 0.558], ["Si", 0.9892, 0.9913, 0.559], ["Si", 0.1695, 0.3346, 0.5598], ["Si", 0.3334, 0.6704, 0.5589], ["Si", 0.332, 0.162, 0.5584], ["Si", 0.5018, 0.4921, 0.559], ["Si", 0.6634, 0.8306, 0.5593], ["Si", 0.5019, 0.0028, 0.5596], ["Si", 0.6731, 0.3358, 0.5578], ["Si", 0.8314, 0.6666, 0.5439], ["Si", 0.8383, 0.1696, 0.5592], ["C", 0.1683, 0.6689, 0.5444], ["C", 0.3327, 0.9973, 0.5453], ["C", 0.1626, 0.1624, 0.5464], ["C", 0.3369, 0.5011, 0.5463], ["C", 0.5006, 0.8353, 0.5455], ["C", 0.5009, 0.3288, 0.5449], ["C", 0.6628, 0.6643, 0.5444], ["C", 0.8295, 0.9979, 0.5453], ["C", 0.6696, 0.1676, 0.5456], ["C", 0.8367, 0.5013, 0.5432], ["C", 0.9998, 0.8338, 0.5433], ["C", 0.0036, 0.3365, 0.5455], ["Si", 0.1678, 0.6671, 0.5065], ["Si", 0.3339, 0.9994, 0.5069], ["Si", 0.1656, 0.1664, 0.5074], ["Si", 0.3334, 0.4997, 0.5074], ["Si", 0.5001, 0.8345, 0.5071], ["Si", 0.4992, 0.3317, 0.5067], ["Si", 0.6636, 0.6663, 0.5052], ["Si", 0.8324, 0.0004, 0.507], ["Si", 0.6665, 0.1659, 0.507], ["Si", 0.8341, 0.4983, 0.5048], ["Si", 0.0022, 0.8356, 0.5049], ["Si", 0.0012, 0.3339, 0.507], ["C", 0.1667, 0.5, 0.4935], ["C", 0.3333, 0.8333, 0.4935], ["C", 0.1667, 1.0, 0.4935], ["C", 0.3333, 0.3333, 0.4935], ["C", 0.5, 0.6667, 0.4935], ["C", 0.5, 0.1667, 0.4935], ["C", 0.6667, 0.5, 0.4935], ["C", 0.8333, 0.8333, 0.4935], ["C", 0.6667, 1.0, 0.4935], ["C", 0.8333, 0.3333, 0.4935], ["C", 0.0, 0.6667, 0.4935], ["C", 0.0, 0.1667, 0.4935], ["Si", 0.1667, 0.5, 0.455], ["Si", 0.3333, 0.8333, 0.455], ["Si", 0.1667, 1.0, 0.455], ["Si", 0.3333, 0.3333, 0.455], ["Si", 0.5, 0.6667, 0.455], ["Si", 0.5, 0.1667, 0.455], ["Si", 0.6667, 0.5, 0.455], ["Si", 0.8333, 0.8333, 0.455], ["Si", 0.6667, 1.0, 0.455], ["Si", 0.8333, 0.3333, 0.455], ["Si", 0.0, 0.6667, 0.455], ["Si", 0.0, 0.1667, 0.455], ["C", 0.1667, 0.6667, 0.4422], ["C", 0.3333, 0.0, 0.4422], ["C", 0.1667, 0.1667, 0.4422], ["C", 0.3333, 0.5, 0.4422], ["C", 0.5, 0.8333, 0.4422], ["C", 0.5, 0.3333, 0.4422], ["C", 0.6667, 0.6667, 0.4422], ["C", 0.8333, 0.0, 0.4422], ["C", 0.6667, 0.1667, 0.4422], ["C", 0.8333, 0.5, 0.4422], ["C", 0.0, 0.8333, 0.4422], ["C", 0.0, 0.3333, 0.4422], ["Si", 0.1667, 0.6667, 0.4038], ["Si", 0.3333, 0.0, 0.4038], ["Si", 0.1667, 0.1667, 0.4038], ["Si", 0.3333, 0.5, 0.4038], ["Si", 0.5, 0.8333, 0.4038], ["Si", 0.5, 0.3333, 0.4038], ["Si", 0.6667, 0.6667, 0.4038], ["Si", 0.8333, 0.0, 0.4038], ["Si", 0.6667, 0.1667, 0.4038], ["Si", 0.8333, 0.5, 0.4038], ["Si", 0.0, 0.8333, 0.4038], ["Si", 0.0, 0.3333, 0.4038], ["C", 1.0, 0.5, 0.3911], ["C", 0.1667, 0.8333, 0.3911], ["C", 0.0, 0.0, 0.3911], ["C", 0.1667, 0.3333, 0.3911], ["C", 0.3333, 0.6667, 0.3911], ["C", 0.3333, 0.1667, 0.3911], ["C", 0.5, 0.5, 0.3911], ["C", 0.6667, 0.8333, 0.3911], ["C", 0.5, 1.0, 0.3911], ["C", 0.6667, 0.3333, 0.3911], ["C", 0.8333, 0.6667, 0.3911], ["C", 0.8333, 0.1667, 0.3911], ["Si", 1.0, 0.5, 0.3526], ["Si", 0.1667, 0.8333, 0.3526], ["Si", 0.0, 0.0, 0.3526], ["Si", 0.1667, 0.3333, 0.3526], ["Si", 0.3333, 0.6667, 0.3526], ["Si", 0.3333, 0.1667, 0.3526], ["Si", 0.5, 0.5, 0.3526], ["Si", 0.6667, 0.8333, 0.3526], ["Si", 0.5, 1.0, 0.3526], ["Si", 0.6667, 0.3333, 0.3526], ["Si", 0.8333, 0.6667, 0.3526], ["Si", 0.8333, 0.1667, 0.3526], ["C", 0.1667, 0.6667, 0.3397], ["C", 0.3333, 0.0, 0.3397], ["C", 0.1667, 0.1667, 0.3397], ["C", 0.3333, 0.5, 0.3397], ["C", 0.5, 0.8333, 0.3397], ["C", 0.5, 0.3333, 0.3397], ["C", 0.6667, 0.6667, 0.3397], ["C", 0.8333, 0.0, 0.3397], ["C", 0.6667, 0.1667, 0.3397], ["C", 0.8333, 0.5, 0.3397], ["C", 0.0, 0.8333, 0.3397], ["C", 0.0, 0.3333, 0.3397], ["H", 0.1667, 0.6667, 0.318], ["H", 0.3333, 0.0, 0.318], ["H", 0.1667, 0.1667, 0.318], ["H", 0.3333, 0.5, 0.318], ["H", 0.5, 0.8333, 0.318], ["H", 0.5, 0.3333, 0.318], ["H", 0.6667, 0.6667, 0.318], ["H", 0.8333, 0.0, 0.318], ["H", 0.6667, 0.1667, 0.318], ["H", 0.8333, 0.5, 0.318], ["H", 0.0, 0.8333, 0.318], ["H", 0.0, 0.3333, 0.318], ["Si", 0.9975, 0.5006, 0.0015], ["Si", 0.1689, 0.8357, 0.0098], ["Si", 0.0036, 0.008, 0.9987], ["Si", 0.1647, 0.3385, 0.0001], ["Si", 0.3333, 0.669, 0.9979], ["Si", 0.3347, 0.1664, 0.9981], ["Si", 0.4933, 0.4969, 0.9992], ["Si", 0.6704, 0.8325, 0.9975], ["Si", 0.5017, 0.9955, 0.9977], ["Si", 0.6671, 0.338, 0.9979], ["Si", 0.8511, 0.6737, 0.0006], ["Si", 0.8346, 0.1716, 0.9998], ["C", 0.1659, 0.6667, 0.0134], ["C", 0.3378, 0.0018, 0.0127], ["C", 0.1699, 0.1722, 0.0117], ["C", 0.3307, 0.5027, 0.0127], ["C", 0.5026, 0.8319, 0.0119], ["C", 0.4986, 0.3322, 0.0122], ["C", 0.6721, 0.6659, 0.0109], ["C", 0.8344, 0.0028, 0.0116], ["C", 0.6657, 0.1677, 0.0113], ["C", 0.8339, 0.5009, 0.0135], ["C", 0.0056, 0.8438, 0.0146], ["C", 0.9994, 0.3352, 0.0139], ["Si", 0.1668, 0.6655, 0.0522], ["Si", 0.3356, 0.0018, 0.0519], ["Si", 0.1676, 0.1685, 0.0506], ["Si", 0.3332, 0.5006, 0.0509], ["Si", 0.5013, 0.833, 0.0503], ["Si", 0.4997, 0.3333, 0.0505], ["Si", 0.6671, 0.6661, 0.0501], ["Si", 0.833, 0.0006, 0.0505], ["Si", 0.6665, 0.1667, 0.0503], ["Si", 0.8322, 0.4991, 0.0513], ["Si", 0.9997, 0.8353, 0.0526], ["Si", 0.9995, 0.333, 0.0517], ["C", 0.1667, 0.5, 0.0639], ["C", 0.3333, 0.8333, 0.0639], ["C", 0.1667, 1.0, 0.0639], ["C", 0.3333, 0.3333, 0.0639], ["C", 0.5, 0.6667, 0.0639], ["C", 0.5, 0.1667, 0.0639], ["C", 0.6667, 0.5, 0.0639], ["C", 0.8333, 0.8333, 0.0639], ["C", 0.6667, 1.0, 0.0639], ["C", 0.8333, 0.3333, 0.0639], ["C", 0.0, 0.6667, 0.0639], ["C", 0.0, 0.1667, 0.0639], ["Si", 0.1667, 0.5, 0.1024], ["Si", 0.3333, 0.8333, 0.1024], ["Si", 0.1667, 1.0, 0.1024], ["Si", 0.3333, 0.3333, 0.1024], ["Si", 0.5, 0.6667, 0.1024], ["Si", 0.5, 0.1667, 0.1024], ["Si", 0.6667, 0.5, 0.1024], ["Si", 0.8333, 0.8333, 0.1024], ["Si", 0.6667, 1.0, 0.1024], ["Si", 0.8333, 0.3333, 0.1024], ["Si", 0.0, 0.6667, 0.1024], ["Si", 0.0, 0.1667, 0.1024], ["C", 0.1667, 0.6667, 0.1153], ["C", 0.3333, 0.0, 0.1153], ["C", 0.1667, 0.1667, 0.1153], ["C", 0.3333, 0.5, 0.1153], ["C", 0.5, 0.8333, 0.1153], ["C", 0.5, 0.3333, 0.1153], ["C", 0.6667, 0.6667, 0.1153], ["C", 0.8333, 0.0, 0.1153], ["C", 0.6667, 0.1667, 0.1153], ["C", 0.8333, 0.5, 0.1153], ["C", 0.0, 0.8333, 0.1153], ["C", 0.0, 0.3333, 0.1153], ["Si", 0.1667, 0.6667, 0.1537], ["Si", 0.3333, 0.0, 0.1537], ["Si", 0.1667, 0.1667, 0.1537], ["Si", 0.3333, 0.5, 0.1537], ["Si", 0.5, 0.8333, 0.1537], ["Si", 0.5, 0.3333, 0.1537], ["Si", 0.6667, 0.6667, 0.1537], ["Si", 0.8333, 0.0, 0.1537], ["Si", 0.6667, 0.1667, 0.1537], ["Si", 0.8333, 0.5, 0.1537], ["Si", 0.0, 0.8333, 0.1537], ["Si", 0.0, 0.3333, 0.1537], ["C", 1.0, 0.5, 0.1663], ["C", 0.1667, 0.8333, 0.1663], ["C", 0.0, 0.0, 0.1663], ["C", 0.1667, 0.3333, 0.1663], ["C", 0.3333, 0.6667, 0.1663], ["C", 0.3333, 0.1667, 0.1663], ["C", 0.5, 0.5, 0.1663], ["C", 0.6667, 0.8333, 0.1663], ["C", 0.5, 1.0, 0.1663], ["C", 0.6667, 0.3333, 0.1663], ["C", 0.8333, 0.6667, 0.1663], ["C", 0.8333, 0.1667, 0.1663], ["Si", 1.0, 0.5, 0.2049], ["Si", 0.1667, 0.8333, 0.2049], ["Si", 0.0, 0.0, 0.2049], ["Si", 0.1667, 0.3333, 0.2049], ["Si", 0.3333, 0.6667, 0.2049], ["Si", 0.3333, 0.1667, 0.2049], ["Si", 0.5, 0.5, 0.2049], ["Si", 0.6667, 0.8333, 0.2049], ["Si", 0.5, 1.0, 0.2049], ["Si", 0.6667, 0.3333, 0.2049], ["Si", 0.8333, 0.6667, 0.2049], ["Si", 0.8333, 0.1667, 0.2049], ["C", 0.1667, 0.6667, 0.2177], ["C", 0.3333, 0.0, 0.2177], ["C", 0.1667, 0.1667, 0.2177], ["C", 0.3333, 0.5, 0.2177], ["C", 0.5, 0.8333, 0.2177], ["C", 0.5, 0.3333, 0.2177], ["C", 0.6667, 0.6667, 0.2177], ["C", 0.8333, 0.0, 0.2177], ["C", 0.6667, 0.1667, 0.2177], ["C", 0.8333, 0.5, 0.2177], ["C", 0.0, 0.8333, 0.2177], ["C", 0.0, 0.3333, 0.2177], ["H", 0.1667, 0.6667, 0.2394], ["H", 0.3333, 0.0, 0.2394], ["H", 0.1667, 0.1667, 0.2394], ["H", 0.3333, 0.5, 0.2394], ["H", 0.5, 0.8333, 0.2394], ["H", 0.5, 0.3333, 0.2394], ["H", 0.6667, 0.6667, 0.2394], ["H", 0.8333, 0.0, 0.2394], ["H", 0.6667, 0.1667, 0.2394], ["H", 0.8333, 0.5, 0.2394], ["H", 0.0, 0.8333, 0.2394], ["H", 0.0, 0.3333, 0.2394], ["Sr", 0.7668, 0.4379, 0.818], ["O", 0.9643, 0.9545, 0.5912], ["O", 0.353, 0.7035, 0.712], ["O", 0.1364, 0.827, 0.5905], ["O", 0.9884, 0.361, 0.921], ["Sr", 0.0152, 0.3734, 0.622], ["Sr", 0.1882, 0.1039, 0.7658], ["O", 0.3137, 0.6689, 0.966], ["O", 0.0996, 0.0198, 0.8578], ["O", 0.8182, 0.5683, 0.7634], ["O", 0.9821, 0.8913, 0.9045], ["O", 0.0603, 0.6015, 0.7414], ["Sr", 0.8548, 0.0233, 0.9303], ["O", 0.6474, 0.6907, 0.9047], ["O", 0.0138, 0.2562, 0.7636], ["Sr", 0.1245, 0.8906, 0.9455], ["Sr", 0.6842, 0.9995, 0.6209], ["O", 0.8042, 0.1751, 0.6594], ["O", 0.8332, 0.9368, 0.7094], ["O", 0.3187, 0.0047, 0.6664], ["O", 0.654, 0.8501, 0.8275], ["O", 0.6905, 0.2048, 0.7875], ["Sr", 0.5301, 0.4548, 0.7652], ["Sr", 0.4418, 0.2113, 0.7055], ["O", 0.0943, 0.1729, 0.9007], ["Sr", 0.1154, 0.5925, 0.686], ["O", 0.7508, 0.5942, 0.6425], ["Sr", 0.8139, 0.7797, 0.8631], ["O", 0.3757, 0.4891, 0.8939], ["O", 0.33, 0.3493, 0.7249], ["O", 0.6699, 0.1915, 0.7054], ["Si", 0.5425, 0.526, 0.8932], ["Sr", 0.604, 0.9239, 0.7005], ["Sr", 0.4369, 0.7885, 0.8038], ["O", 0.9547, 0.3401, 0.7016], ["Sr", 0.2888, 0.8573, 0.7373], ["O", 0.0491, 0.7841, 0.6803], ["Sr", 0.3041, 0.8498, 0.6209], ["O", 0.9158, 0.6266, 0.8543], ["O", 0.8051, 0.4223, 0.6722], ["Si", 0.9979, 0.3546, 0.9532], ["O", 0.5039, 0.0111, 0.5932], ["Si", 0.7002, 0.4977, 0.6698], ["O", 0.2712, 0.0623, 0.9032], ["O", 0.2476, 0.6118, 0.8387], ["Si", 0.1176, 0.0393, 0.8923], ["O", 0.9098, 0.697, 0.9695], ["O", 0.4446, 0.1592, 0.7593], ["Si", 0.1622, 0.9581, 0.6799], ["Si", 0.804, 0.2743, 0.684], ["Si", 0.0822, 0.1336, 0.8362], ["O", 0.7083, 0.3663, 0.5897], ["Sr", 0.4493, 0.5403, 0.832], ["O", 0.1842, 0.0077, 0.713], ["Sr", 0.6945, 0.5953, 0.9466], ["O", 0.5139, 0.9532, 0.7644], ["O", 0.6408, 0.0134, 0.9077], ["O", 0.9995, 0.4905, 0.9682], ["O", 0.2295, 0.2905, 0.8387], ["Si", 0.5183, 0.0927, 0.7807], ["O", 0.5298, 0.3746, 0.667], ["Sr", 0.0469, 0.1686, 0.7034], ["Sr", 0.8392, 0.3267, 0.7466], ["Sr", 0.4909, 0.7836, 0.9323], ["O", 0.8583, 0.2006, 0.9659], ["Sr", 0.5284, 0.2884, 0.6194], ["O", 0.8522, 0.1745, 0.592], ["Sr", 0.135, 0.7577, 0.834], ["O", 0.3273, 0.1422, 0.9654], ["O", 0.5308, 0.3926, 0.8091], ["O", 0.3323, 0.1551, 0.5914], ["Sr", 0.9036, 0.7685, 0.7243], ["O", 0.0762, 0.8232, 0.7669], ["O", 0.9478, 0.1637, 0.8423], ["O", 0.1378, 0.3414, 0.966], ["O", 0.0845, 0.0401, 0.6649], ["O", 0.4903, 0.9843, 0.9653], ["Sr", 0.1355, 0.3946, 0.8785], ["O", 0.6719, 0.3529, 0.9654], ["Sr", 0.2279, 0.4882, 0.7435], ["O", 0.5856, 0.7967, 0.6583], ["Sr", 0.8232, 0.8296, 0.6633], ["O", 0.0018, 0.5242, 0.5905], ["Sr", 0.4364, 0.216, 0.8442], ["O", 0.1748, 0.3371, 0.593], ["O", 0.4692, 0.4864, 0.9669], ["Sr", 0.7941, 0.4464, 0.8879], ["Sr", 0.4305, 0.5519, 0.6856], ["O", 0.3268, 0.6822, 0.5917], ["O", 0.0255, 0.5808, 0.7956], ["O", 0.3664, 0.5489, 0.7837], ["O", 0.6777, 0.2674, 0.8566], ["Si", 0.9947, 0.6454, 0.768], ["Sr", 0.5402, 0.1596, 0.9322], ["O", 0.7124, 0.597, 0.6958], ["Sr", 0.1236, 0.4162, 0.8061], ["O", 0.419, 0.0244, 0.8086], ["Sr", 0.4483, 0.6076, 0.6203], ["O", 0.6517, 0.808, 0.5918], ["Sr", 0.6873, 0.0534, 0.8611], ["O", 0.5629, 0.4078, 0.9116], ["O", 0.5225, 0.4857, 0.5914], ["O", 0.6796, 0.83, 0.9645], ["O", 0.2278, 0.5024, 0.6556], ["Sr", 0.8212, 0.0471, 0.7939], ["O", 0.6064, 0.5197, 0.8635], ["Sr", 0.8704, 0.6476, 0.601], ["Sr", 0.1415, 0.1274, 0.6172], ["Sr", 0.3036, 0.3063, 0.9344], ["O", 0.0097, 0.0073, 0.9661], ["O", 0.0544, 0.0564, 0.8069]]}, "structure_after_r2scan": {"lattice_angstrom": [[9.228, 5.328, 0.0], [-9.228, 5.328, 0.0], [0.0, 0.0, 49.163]], "sites_fractional": [["Si", 0.0045, 0.5052, 0.5578], ["Si", 0.1616, 0.8303, 0.5578], ["Si", 0.9886, 0.9916, 0.5588], ["Si", 0.1682, 0.3347, 0.5597], ["Si", 0.3322, 0.6714, 0.5585], ["Si", 0.3294, 0.1606, 0.5587], ["Si", 0.5018, 0.4925, 0.5585], ["Si", 0.6623, 0.8284, 0.5586], ["Si", 0.501, 0.0023, 0.5593], ["Si", 0.6726, 0.3349, 0.5572], ["Si", 0.8312, 0.6669, 0.5444], ["Si", 0.8359, 0.1669, 0.5588], ["C", 0.167, 0.6681, 0.5442], ["C", 0.3313, 0.9968, 0.5455], ["C", 0.1621, 0.163, 0.5465], ["C", 0.3362, 0.5015, 0.5465], ["C", 0.5, 0.835, 0.5454], ["C", 0.4992, 0.3275, 0.5451], ["C", 0.6624, 0.6633, 0.5439], ["C", 0.8286, 0.9968, 0.5451], ["C", 0.6686, 0.1666, 0.5453], ["C", 0.836, 0.5014, 0.5431], ["C", 0.999, 0.8341, 0.5432], ["C", 0.0018, 0.3355, 0.5457], ["Si", 0.1676, 0.667, 0.5064], ["Si", 0.3336, 0.9991, 0.5069], ["Si", 0.1653, 0.1663, 0.5074], ["Si", 0.3334, 0.4998, 0.5073], ["Si", 0.5001, 0.8346, 0.507], ["Si", 0.4987, 0.331, 0.5067], ["Si", 0.6638, 0.6661, 0.505], ["Si", 0.8322, 0.0002, 0.5069], ["Si", 0.6662, 0.1656, 0.5069], ["Si", 0.834, 0.4985, 0.5047], ["Si", 0.0019, 0.8355, 0.5048], ["Si", 0.0011, 0.3338, 0.507], ["C", 0.1667, 0.5, 0.4935], ["C", 0.3333, 0.8333, 0.4935], ["C", 0.1667, 1.0, 0.4935], ["C", 0.3333, 0.3333, 0.4935], ["C", 0.5, 0.6667, 0.4935], ["C", 0.5, 0.1667, 0.4935], ["C", 0.6667, 0.5, 0.4935], ["C", 0.8333, 0.8333, 0.4935], ["C", 0.6667, 1.0, 0.4935], ["C", 0.8333, 0.3333, 0.4935], ["C", 0.0, 0.6667, 0.4935], ["C", 0.0, 0.1667, 0.4935], ["Si", 0.1667, 0.5, 0.455], ["Si", 0.3333, 0.8333, 0.455], ["Si", 0.1667, 1.0, 0.455], ["Si", 0.3333, 0.3333, 0.455], ["Si", 0.5, 0.6667, 0.455], ["Si", 0.5, 0.1667, 0.455], ["Si", 0.6667, 0.5, 0.455], ["Si", 0.8333, 0.8333, 0.455], ["Si", 0.6667, 1.0, 0.455], ["Si", 0.8333, 0.3333, 0.455], ["Si", 0.0, 0.6667, 0.455], ["Si", 0.0, 0.1667, 0.455], ["C", 0.1667, 0.6667, 0.4422], ["C", 0.3333, 0.0, 0.4422], ["C", 0.1667, 0.1667, 0.4422], ["C", 0.3333, 0.5, 0.4422], ["C", 0.5, 0.8333, 0.4422], ["C", 0.5, 0.3333, 0.4422], ["C", 0.6667, 0.6667, 0.4422], ["C", 0.8333, 0.0, 0.4422], ["C", 0.6667, 0.1667, 0.4422], ["C", 0.8333, 0.5, 0.4422], ["C", 0.0, 0.8333, 0.4422], ["C", 0.0, 0.3333, 0.4422], ["Si", 0.1667, 0.6667, 0.4038], ["Si", 0.3333, 0.0, 0.4038], ["Si", 0.1667, 0.1667, 0.4038], ["Si", 0.3333, 0.5, 0.4038], ["Si", 0.5, 0.8333, 0.4038], ["Si", 0.5, 0.3333, 0.4038], ["Si", 0.6667, 0.6667, 0.4038], ["Si", 0.8333, 0.0, 0.4038], ["Si", 0.6667, 0.1667, 0.4038], ["Si", 0.8333, 0.5, 0.4038], ["Si", 0.0, 0.8333, 0.4038], ["Si", 0.0, 0.3333, 0.4038], ["C", 1.0, 0.5, 0.3911], ["C", 0.1667, 0.8333, 0.3911], ["C", 0.0, 0.0, 0.3911], ["C", 0.1667, 0.3333, 0.3911], ["C", 0.3333, 0.6667, 0.3911], ["C", 0.3333, 0.1667, 0.3911], ["C", 0.5, 0.5, 0.3911], ["C", 0.6667, 0.8333, 0.3911], ["C", 0.5, 1.0, 0.3911], ["C", 0.6667, 0.3333, 0.3911], ["C", 0.8333, 0.6667, 0.3911], ["C", 0.8333, 0.1667, 0.3911], ["Si", 1.0, 0.5, 0.3526], ["Si", 0.1667, 0.8333, 0.3526], ["Si", 0.0, 0.0, 0.3526], ["Si", 0.1667, 0.3333, 0.3526], ["Si", 0.3333, 0.6667, 0.3526], ["Si", 0.3333, 0.1667, 0.3526], ["Si", 0.5, 0.5, 0.3526], ["Si", 0.6667, 0.8333, 0.3526], ["Si", 0.5, 1.0, 0.3526], ["Si", 0.6667, 0.3333, 0.3526], ["Si", 0.8333, 0.6667, 0.3526], ["Si", 0.8333, 0.1667, 0.3526], ["C", 0.1667, 0.6667, 0.3397], ["C", 0.3333, 0.0, 0.3397], ["C", 0.1667, 0.1667, 0.3397], ["C", 0.3333, 0.5, 0.3397], ["C", 0.5, 0.8333, 0.3397], ["C", 0.5, 0.3333, 0.3397], ["C", 0.6667, 0.6667, 0.3397], ["C", 0.8333, 0.0, 0.3397], ["C", 0.6667, 0.1667, 0.3397], ["C", 0.8333, 0.5, 0.3397], ["C", 0.0, 0.8333, 0.3397], ["C", 0.0, 0.3333, 0.3397], ["H", 0.1667, 0.6667, 0.318], ["H", 0.3333, 0.0, 0.318], ["H", 0.1667, 0.1667, 0.318], ["H", 0.3333, 0.5, 0.318], ["H", 0.5, 0.8333, 0.318], ["H", 0.5, 0.3333, 0.318], ["H", 0.6667, 0.6667, 0.318], ["H", 0.8333, 0.0, 0.318], ["H", 0.6667, 0.1667, 0.318], ["H", 0.8333, 0.5, 0.318], ["H", 0.0, 0.8333, 0.318], ["H", 0.0, 0.3333, 0.318], ["Si", 0.9964, 0.4994, 0.0015], ["Si", 0.168, 0.8339, 0.0098], ["Si", 0.0031, 0.0065, 0.9988], ["Si", 0.1637, 0.3367, 0.0002], ["Si", 0.3313, 0.6672, 0.9983], ["Si", 0.334, 0.1647, 0.9983], ["Si", 0.4914, 0.495, 0.999], ["Si", 0.6689, 0.8306, 0.9977], ["Si", 0.5, 0.9935, 0.9982], ["Si", 0.6663, 0.3369, 0.9981], ["Si", 0.8487, 0.6715, 0.0004], ["Si", 0.8334, 0.17, 0.0001], ["C", 0.1647, 0.6652, 0.0135], ["C", 0.3366, 0.0003, 0.0128], ["C", 0.1693, 0.171, 0.0117], ["C", 0.3298, 0.5013, 0.0126], ["C", 0.5016, 0.8303, 0.0119], ["C", 0.4979, 0.3314, 0.0121], ["C", 0.67, 0.664, 0.0107], ["C", 0.8335, 0.0013, 0.0114], ["C", 0.6648, 0.1666, 0.0112], ["C", 0.8331, 0.4997, 0.0134], ["C", 0.0043, 0.8418, 0.0144], ["C", 0.9986, 0.3339, 0.0138], ["Si", 0.1664, 0.6653, 0.0523], ["Si", 0.3351, 0.0012, 0.0519], ["Si", 0.1676, 0.1684, 0.0505], ["Si", 0.3331, 0.5003, 0.0508], ["Si", 0.5011, 0.8325, 0.0503], ["Si", 0.4994, 0.3331, 0.0504], ["Si", 0.6667, 0.6653, 0.0501], ["Si", 0.833, 0.0004, 0.0504], ["Si", 0.6664, 0.1663, 0.0503], ["Si", 0.832, 0.4989, 0.0513], ["Si", 0.9997, 0.8351, 0.0525], ["Si", 0.9993, 0.3329, 0.0516], ["C", 0.1667, 0.5, 0.0639], ["C", 0.3333, 0.8333, 0.0639], ["C", 0.1667, 1.0, 0.0639], ["C", 0.3333, 0.3333, 0.0639], ["C", 0.5, 0.6667, 0.0639], ["C", 0.5, 0.1667, 0.0639], ["C", 0.6667, 0.5, 0.0639], ["C", 0.8333, 0.8333, 0.0639], ["C", 0.6667, 1.0, 0.0639], ["C", 0.8333, 0.3333, 0.0639], ["C", 0.0, 0.6667, 0.0639], ["C", 0.0, 0.1667, 0.0639], ["Si", 0.1667, 0.5, 0.1024], ["Si", 0.3333, 0.8333, 0.1024], ["Si", 0.1667, 1.0, 0.1024], ["Si", 0.3333, 0.3333, 0.1024], ["Si", 0.5, 0.6667, 0.1024], ["Si", 0.5, 0.1667, 0.1024], ["Si", 0.6667, 0.5, 0.1024], ["Si", 0.8333, 0.8333, 0.1024], ["Si", 0.6667, 1.0, 0.1024], ["Si", 0.8333, 0.3333, 0.1024], ["Si", 0.0, 0.6667, 0.1024], ["Si", 0.0, 0.1667, 0.1024], ["C", 0.1667, 0.6667, 0.1153], ["C", 0.3333, 0.0, 0.1153], ["C", 0.1667, 0.1667, 0.1153], ["C", 0.3333, 0.5, 0.1153], ["C", 0.5, 0.8333, 0.1153], ["C", 0.5, 0.3333, 0.1153], ["C", 0.6667, 0.6667, 0.1153], ["C", 0.8333, 0.0, 0.1153], ["C", 0.6667, 0.1667, 0.1153], ["C", 0.8333, 0.5, 0.1153], ["C", 0.0, 0.8333, 0.1153], ["C", 0.0, 0.3333, 0.1153], ["Si", 0.1667, 0.6667, 0.1537], ["Si", 0.3333, 0.0, 0.1537], ["Si", 0.1667, 0.1667, 0.1537], ["Si", 0.3333, 0.5, 0.1537], ["Si", 0.5, 0.8333, 0.1537], ["Si", 0.5, 0.3333, 0.1537], ["Si", 0.6667, 0.6667, 0.1537], ["Si", 0.8333, 0.0, 0.1537], ["Si", 0.6667, 0.1667, 0.1537], ["Si", 0.8333, 0.5, 0.1537], ["Si", 0.0, 0.8333, 0.1537], ["Si", 0.0, 0.3333, 0.1537], ["C", 1.0, 0.5, 0.1663], ["C", 0.1667, 0.8333, 0.1663], ["C", 0.0, 0.0, 0.1663], ["C", 0.1667, 0.3333, 0.1663], ["C", 0.3333, 0.6667, 0.1663], ["C", 0.3333, 0.1667, 0.1663], ["C", 0.5, 0.5, 0.1663], ["C", 0.6667, 0.8333, 0.1663], ["C", 0.5, 1.0, 0.1663], ["C", 0.6667, 0.3333, 0.1663], ["C", 0.8333, 0.6667, 0.1663], ["C", 0.8333, 0.1667, 0.1663], ["Si", 1.0, 0.5, 0.2049], ["Si", 0.1667, 0.8333, 0.2049], ["Si", 0.0, 0.0, 0.2049], ["Si", 0.1667, 0.3333, 0.2049], ["Si", 0.3333, 0.6667, 0.2049], ["Si", 0.3333, 0.1667, 0.2049], ["Si", 0.5, 0.5, 0.2049], ["Si", 0.6667, 0.8333, 0.2049], ["Si", 0.5, 1.0, 0.2049], ["Si", 0.6667, 0.3333, 0.2049], ["Si", 0.8333, 0.6667, 0.2049], ["Si", 0.8333, 0.1667, 0.2049], ["C", 0.1667, 0.6667, 0.2177], ["C", 0.3333, 0.0, 0.2177], ["C", 0.1667, 0.1667, 0.2177], ["C", 0.3333, 0.5, 0.2177], ["C", 0.5, 0.8333, 0.2177], ["C", 0.5, 0.3333, 0.2177], ["C", 0.6667, 0.6667, 0.2177], ["C", 0.8333, 0.0, 0.2177], ["C", 0.6667, 0.1667, 0.2177], ["C", 0.8333, 0.5, 0.2177], ["C", 0.0, 0.8333, 0.2177], ["C", 0.0, 0.3333, 0.2177], ["H", 0.1667, 0.6667, 0.2394], ["H", 0.3333, 0.0, 0.2394], ["H", 0.1667, 0.1667, 0.2394], ["H", 0.3333, 0.5, 0.2394], ["H", 0.5, 0.8333, 0.2394], ["H", 0.5, 0.3333, 0.2394], ["H", 0.6667, 0.6667, 0.2394], ["H", 0.8333, 0.0, 0.2394], ["H", 0.6667, 0.1667, 0.2394], ["H", 0.8333, 0.5, 0.2394], ["H", 0.0, 0.8333, 0.2394], ["H", 0.0, 0.3333, 0.2394], ["Sr", 0.7437, 0.4084, 0.8186], ["O", 0.9646, 0.9578, 0.5913], ["O", 0.3328, 0.6673, 0.712], ["O", 0.131, 0.8236, 0.5903], ["O", 0.9871, 0.3559, 0.9211], ["Sr", 0.9996, 0.3635, 0.6209], ["Sr", 0.1634, 0.0674, 0.767], ["O", 0.3081, 0.6648, 0.9663], ["O", 0.0757, 0.9932, 0.8586], ["O", 0.7948, 0.5328, 0.7634], ["O", 0.9705, 0.8709, 0.9059], ["O", 0.0406, 0.5682, 0.742], ["Sr", 0.8511, 0.0167, 0.9318], ["O", 0.6286, 0.6719, 0.9036], ["O", 0.9955, 0.2212, 0.7639], ["Sr", 0.1223, 0.8821, 0.9468], ["Sr", 0.6796, 0.9858, 0.6197], ["O", 0.7962, 0.1551, 0.6595], ["O", 0.8081, 0.9058, 0.7084], ["O", 0.2985, 0.9404, 0.6777], ["O", 0.6385, 0.8236, 0.8276], ["O", 0.6655, 0.169, 0.7877], ["Sr", 0.506, 0.4153, 0.7656], ["Sr", 0.4223, 0.179, 0.7066], ["O", 0.0815, 0.1532, 0.9011], ["Sr", 0.1, 0.5662, 0.6858], ["O", 0.7343, 0.5628, 0.643], ["Sr", 0.8027, 0.7579, 0.8634], ["O", 0.363, 0.4583, 0.8907], ["O", 0.3136, 0.3222, 0.724], ["O", 0.6571, 0.1661, 0.7055], ["Si", 0.5323, 0.5056, 0.8923], ["Sr", 0.5772, 0.8955, 0.6985], ["Sr", 0.4189, 0.7555, 0.8039], ["O", 0.943, 0.3133, 0.7027], ["Sr", 0.2646, 0.8231, 0.7362], ["O", 0.0139, 0.7484, 0.684], ["Sr", 0.3013, 0.8512, 0.6198], ["O", 0.9029, 0.6003, 0.8541], ["O", 0.7977, 0.4015, 0.6737], ["Si", 0.9958, 0.3515, 0.9535], ["O", 0.5036, 0.0105, 0.5929], ["Si", 0.685, 0.4678, 0.6707], ["O", 0.2608, 0.045, 0.9015], ["O", 0.2298, 0.5832, 0.8379], ["Si", 0.1028, 0.0181, 0.8928], ["O", 0.9041, 0.6941, 0.9692], ["O", 0.422, 0.13, 0.76], ["Si", 0.1387, 0.9186, 0.6843], ["Si", 0.7938, 0.2505, 0.6846], ["Si", 0.0611, 0.1052, 0.8365], ["O", 0.7102, 0.3651, 0.5891], ["Sr", 0.4306, 0.5067, 0.8328], ["O", 0.1476, 0.9765, 0.7164], ["Sr", 0.6903, 0.5891, 0.9459], ["O", 0.4819, 0.9179, 0.7647], ["O", 0.6382, 0.0085, 0.9085], ["O", 0.9972, 0.4879, 0.968], ["O", 0.2101, 0.26, 0.8381], ["Si", 0.4922, 0.0593, 0.7812], ["O", 0.5178, 0.3366, 0.6675], ["Sr", 0.0278, 0.136, 0.7037], ["Sr", 0.8201, 0.2928, 0.7473], ["Sr", 0.4866, 0.7812, 0.9339], ["O", 0.8561, 0.198, 0.9659], ["Sr", 0.5286, 0.2943, 0.6178], ["O", 0.8466, 0.1671, 0.5917], ["Sr", 0.1163, 0.7287, 0.8318], ["O", 0.3278, 0.1393, 0.9655], ["O", 0.5051, 0.3555, 0.8098], ["O", 0.3254, 0.1524, 0.5919], ["Sr", 0.8724, 0.7364, 0.7258], ["O", 0.0524, 0.7869, 0.7681], ["O", 0.9304, 0.1419, 0.8418], ["O", 0.1356, 0.3381, 0.966], ["O", 0.0863, 0.0107, 0.6651], ["O", 0.4867, 0.9783, 0.9656], ["Sr", 0.1217, 0.3728, 0.8785], ["O", 0.6707, 0.3513, 0.9654], ["Sr", 0.2077, 0.4547, 0.7432], ["O", 0.5691, 0.7727, 0.6572], ["Sr", 0.8054, 0.801, 0.6635], ["O", 1.0, 0.5246, 0.5904], ["Sr", 0.4132, 0.1803, 0.8458], ["O", 0.1734, 0.3394, 0.593], ["O", 0.4661, 0.4831, 0.9665], ["Sr", 0.781, 0.4218, 0.8877], ["Sr", 0.4134, 0.5209, 0.6854], ["O", 0.3251, 0.6869, 0.5913], ["O", 0.9989, 0.541, 0.7957], ["O", 0.347, 0.5156, 0.7838], ["O", 0.6588, 0.2394, 0.8565], ["Si", 0.9714, 0.6095, 0.7683], ["Sr", 0.5387, 0.1556, 0.9338], ["O", 0.6873, 0.5669, 0.6959], ["Sr", 0.1044, 0.3843, 0.8063], ["O", 0.3931, 0.9915, 0.8091], ["Sr", 0.4257, 0.5903, 0.6191], ["O", 0.6488, 0.7998, 0.591], ["Sr", 0.672, 0.0282, 0.8619], ["O", 0.5559, 0.3929, 0.9117], ["O", 0.5242, 0.4872, 0.5911], ["O", 0.6772, 0.8264, 0.9646], ["O", 0.2116, 0.4725, 0.6552], ["Sr", 0.7998, 0.0186, 0.7954], ["O", 0.6014, 0.5001, 0.8631], ["Sr", 0.8604, 0.6398, 0.6011], ["Sr", 0.1355, 0.1289, 0.6181], ["Sr", 0.2959, 0.2964, 0.935], ["O", 0.0118, 0.0059, 0.966], ["O", 0.0281, 0.021, 0.8078]]}, "definitions": "The barrier for holes is the channel's valence edge less the insulator's, and that for electrons is the insulator's conduction edge less the channel's. By our own rule, the glass's valence edge passes over one filled level for every 20 anions, which in oxides usually puts it 0.2 to 0.7 eV under the highest, and with nitrogen can put it further. Its conduction edge passes over up to as many empty levels that are spread over fewer than ten atoms.", "run_times": ["r²SCAN and HSE06 on the channel's crystal (8 atoms): 8 s on 16 vCPUs (Intel Xeon).", "melt, quench and vibrations of the glass with PET-MAD, 6 runs (99 atoms): 1,245 to 2,985 s each on 4 vCPUs (AMD EPYC).", "r²SCAN relaxation of the glass in the DFT code, 6 runs (99 atoms): 154 to 745 s each on 16 vCPUs (AMD EPYC, Intel Xeon).", "levels of the glass in the DFT code, once with HSE06 and twice with dielectric-dependent PBE0, 6 runs (99 atoms): 181 to 401 s each on 16 vCPUs (AMD EPYC, Intel Xeon).", "melt and quench of the insulator on the channel with PET-MAD, 10 runs (279 atoms): 828 to 8,291 s each on 16 vCPUs (AMD EPYC, Intel Xeon).", "r²SCAN relaxation of the stack in the DFT code, 10 runs (375 atoms): 219 to 902 s each on 16 vCPUs (AMD EPYC, Intel Xeon)."]}